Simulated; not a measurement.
{"formula": "HfMnRhPt", "space_group": "I-4m2", "property": "magnetic moments under pressure", "method": {"name": "r²SCAN, from cells of slightly less and more volume with the shape and atoms relaxed, at 0 K", "program": "dft", "known_error": "In our tests of r²SCAN on three strongly magnetic metals, the net moment's fall with pressure was within 12% of the measured one in two of them, but three times too small in YFe₂, and in 29 crystals whose d ln m/d ln V was 1 or more, another meta-GGA found no magnetic order in half, and typically differed by a factor of two in the rest."}, "notes": ["The values leave out spin–orbit coupling.", "The remaining notes are on the crystal's structure and ground state.", "r²SCAN can give a metal moments that are too large, or that the real one lacks, and can choose the wrong order."], "caution": "Some of these results are doubtful; see the notes after them.", "structure": {"cell": {"a": 4.633, "c": 6.03}, "sites": [["Hf", "2a", 0, 0, 0], ["Mn", "2b", 0, 0, 0.5], ["Rh", "2c", 0, 0.5, 0.25], ["Pt", "2d", 0, 0.5, 0.75]], "relaxed_in": "r²SCAN", "starting_structure": "a calculated one from the Alexandria database"}, "values": {"log_moment_slope_with_log_volume": 0.25, "hydrostatic_bulk_modulus_GPa": 186}, "ground_state": {"method": "r²SCAN", "program": "dft", "energy_above_hull_meV_per_atom": 52, "magnetic_order": "ferromagnetic"}, "notes_on_the_results": {"notes": ["With 2% less and more volume (steps of 0.02 in ln V), and the shape and atoms relaxed, in the same magnetic order, the pressure changes by +3.88 and −3.55 GPa, which is a bulk modulus of 186 GPa. Each 1% of volume changes a by 0.32% and c by 0.35%.", "The integral of the spin density's size, which is 1.24 μB per atom, changes by −0.50% when squeezed and by +0.48% when stretched, so d ln m/d ln V is 0.25. The net moment changes by −0.017 and +0.015 μB per formula unit.", "In this method a strain lowers the structure's energy, so it is mechanically unstable, and these results are for it with its symmetry kept.", "The remaining notes are on the crystal's structure and ground state.", "The crystal's relaxation began in space group F-43m with 4 atoms in the primitive cell, and didn't keep that symmetry."]}, "run_times": {"this_property": ["r²SCAN relaxation in a fixed cell, 7 runs (8 atoms, 648 k-points, spin-polarised, 1 step): 9 to 36 s each on 16 vCPUs, summing to 2.6 min."]}}